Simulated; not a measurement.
{"formula": "Ba4ScU3O12", "space_group": "C2/m", "property": "effective masses", "method": {"name": "r²SCAN+U without spin–orbit coupling or phonons, as the bare bands' conductivity masses, averaged over each edge's carriers at 300 K", "program": "The DFT code and BoltzTraP2 26.3.1"}, "notes": ["A carrier's mass is the harmonic mean over directions.", "The distance to the next band is the least at one k-point, among the states within 0.1 eV of the edge.", "A density-of-states mass is that of one band with both spins which would hold as many carriers.", "The moments are held in their order, which a real crystal may have lost at 300 K. Another order, even of nearly the same energy, can halve or double a heavy mass.", "Values are capped at 50 mₑ. A heavier mass is only rough, and the interpolation's noise can make it far too light.", "The calculated cell is nearly 4 copies of a smaller one. That folds the bands, so the next band can be the same one, brought from another wavevector.", "These masses can depend strongly on the U, and with the same U two codes differed by a quarter in one of our tests. Real carriers in such a crystal may hop as small polarons, which are left out.", "In reality an actinide's 5f bands are much changed by spin–orbit coupling and by correlation, which are left out, so the figures for any edge that is made of them are only a rough guide.", "The remaining notes are on the crystal's structure and ground state.", "The ground state's moments on uranium are the spins alone, without the orbital moments that spin–orbit coupling brings. The real moments on uranium, and their order, may be quite different, or they may vanish.", "In our tests on UO₂, CeO₂ and CeF₃, the gap in r²SCAN+U was about 1 to 3 eV too narrow (against the measured gaps in Chen and Kaltsoyannis, J. Phys. Chem. C 126, 11426, 2022; Lukens et al., Chemical Science, 2023; and Itoh et al., Journal of Luminescence, 2009).", "With spin–orbit coupling a gap in r²SCAN+U is usually too narrow, so it needn't be nearer the real one than the gap without.", "r²SCAN+U can choose the wrong magnetic order, or give one to a crystal that really has none.", "With a U, an order of the f orbitals can distort a crystal far more than it really does."], "caution": "Some of these results are doubtful; see the notes after them.", "values": {"electron_mass_mₑ": 3.2, "electron_masses_by_direction_mₑ": {"along b": 2.2, "along a": 2.2, "along c": "over 50"}, "electron_density_of_states_mass_mₑ": 2.4, "effective_density_of_conduction_states_at_300_K_per_cm3": 9.5e+19, "distance_to_the_next_conduction_band_of_its_spin_eV": 0.03, "distance_to_the_conduction_bottom_of_the_other_spin_eV": 0.2, "hole_mass_mₑ": 14, "hole_masses_by_direction_mₑ": {"along b": 8.8, "along a": 11, "along c": "over 50"}, "hole_density_of_states_mass_mₑ": 5.4, "effective_density_of_valence_states_at_300_K_per_cm3": 3.2e+20, "distance_to_the_next_valence_band_of_its_spin_eV": 0.04, "distance_to_the_valence_top_of_the_other_spin_eV": 2.78}, "structure": {"cell": {"a": 12.382, "b": 12.275, "c": 8.654, "beta": 90.15}, "sites": [["Ba", "4i", 0.2479, 0, 0.2459], ["Ba", "4i", 0.2518, 0, 0.7495], ["Ba", "8j", 0.004, 0.25, 0.2484], ["Sc", "2a", 0, 0, 0], ["Sc", "2d", 0, 0.5, 0.5], ["U", "2b", 0, 0.5, 0], ["U", "2c", 0, 0, 0.5], ["U", "4e", 0.25, 0.25, 0], ["U", "4f", 0.25, 0.25, 0.5], ["O", "4i", 0.0315, 0, 0.7493], ["O", "4i", 0.4673, 0, 0.2572], ["O", "8j", 0.123, 0.1234, 0.034], ["O", "8j", 0.1258, 0.374, 0.4664], ["O", "8j", 0.1275, 0.3753, 0.0416], ["O", "8j", 0.1294, 0.1271, 0.4546], ["O", "8j", 0.2116, 0.2461, 0.74]], "relaxed_in": "r²SCAN+U (U = 1 eV on uranium)", "starting_structure": "a calculated one from the Alexandria database"}, "ground_state": {"method": "r²SCAN+U", "program": "dft", "energy_above_hull_meV_per_atom": 26, "magnetic_order": "ferromagnetic"}, "notes_on_the_results": {"notes": ["Electrons: 2.16 mₑ along b, 2.17 along a and 60 along c, with a harmonic mean of 3.19. Their density-of-states mass, that of one band with both spins which would hold as many carriers as all their valleys do, is 2.44 mₑ. At the edge's own wavevector, the next band of its spin lies 0.07 eV higher. Among the states within 0.1 eV of the edge, that vertical distance falls to about 0.03 eV. The other spin's edge lies about 0.20 eV higher.", "Holes: 8.76 mₑ along b, 10.9 along a and 160 along c, with a harmonic mean of 14.1. Their density-of-states mass, that of one band with both spins which would hold as many carriers as all their valleys do, is 5.42 mₑ. At the edge's own wavevector, the next band of its spin lies 0.19 eV lower. Among the states within 0.1 eV of the edge, that vertical distance falls to about 0.04 eV. The other spin's edge lies about 2.78 eV lower.", "The gap of these bands, 0.95 eV, is well under HSE06's, 1.83, so their edges may be other states than the real ones, or have other shapes.", "The remaining notes are on the crystal's structure and ground state.", "The crystal's relaxation began in space group Im-3m with 20 atoms in the primitive cell, and didn't keep that symmetry.", "The ground state's band edges weren't searched for again with spin–orbit coupling, so its gap with that may be too wide."], "on_the_method": {"known_error": "We have no test on magnets or on bands as narrow as its electrons' and holes', whose masses depend strongly on the functional and the U, and whose real carriers often hop as small polarons."}}, "run_times": {"this_property": ["r²SCAN+U single point with band energies, 7 runs (40 atoms, 54 k-points, spin-polarised): from 3.4 min (bands at 29 k-points) to 30 min (bands at 160 k-points) on 16 vCPUs, summing to 2.2 h.", "BoltzTraP2, band interpolation and Boltzmann transport (40 atoms, 23 bands, 241 irreducible k-points): 7 s on 4 vCPUs (Intel Xeon).", "Together these used 35 vCPU-hours."]}}